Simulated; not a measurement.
{"formula": "BiPO4", "space_group": "P2_1/m", "property": "Seebeck coefficient against doping and temperature", "of": {"carriers": "holes"}, "method": {"name": "Boltzmann equation at a constant relaxation time, on HSE06's bands with spin–orbit coupling, as our own script fitted them to its levels and r²SCAN's", "program": "The DFT code and BoltzTraP2 26.3.1", "known_error": "In our only tests with gaps over 1 eV in r²SCAN, on three oxides and TiCoSb, whose gaps reach 2.2 eV, it fell short of all 14 measured coefficients, typically by a third."}, "notes": ["BoltzTraP2 interpolated the bands from 544 k-points that symmetry leaves distinct, and misses further points near the edges by about 1 meV.", "Each mass is that of one parabolic band with as many holes and the same conductivity or Seebeck coefficient.", "The values without an axis are for grains of all orientations side by side. In so low a symmetry the axes are the conductivity's principal ones, which are found anew at each doping and temperature.", "While one sign of carrier conducts, the coefficient depends on how the relaxation time changes with energy, and not on its length. The second set of values has scattering in proportion to the density of states, which in doped crystals missed measurements by more, nearly always falling short, and sometimes had the wrong sign.", "Doping only moves the Fermi level in the static crystal's bands, which is crude at 10²¹ per cm³. Phonon drag and polarons are left out, and whether the crystal can be so doped or so heated isn't calculated.", "The remaining notes are on the crystal's structure and ground state.", "With spin–orbit coupling a gap in r²SCAN is usually too narrow, so it needn't be nearer the real one than the gap without."], "caution": "Some of these results are doubtful; see the notes after them.", "values": {"net_doping_per_cm3": [1e+18, 1e+19, 1e+20, 1e+21], "seebeck_coefficient_microvolt_per_K": {"300 K": [552, 355, 171, 56], "600 K": [653, 455, 263, 117], "900 K": [723, 525, 330, 164]}, "seebeck_coefficient_with_scattering_by_density_of_states_microvolt_per_K": {"300 K": [497, 301, 124, 11], "600 K": [585, 387, 195, 42], "900 K": [640, 442, 248, 80]}, "seebeck_coefficient_by_axis_microvolt_per_K": {"best conducting": {"300 K": [549, 353, 169, 53], "600 K": [648, 450, 258, 107], "900 K": [712, 514, 319, 149]}, "second": {"300 K": [558, 361, 176, 59], "600 K": [661, 463, 271, 129], "900 K": [738, 541, 346, 182]}, "third": {"300 K": [549, 352, 167, 57], "600 K": [651, 454, 262, 123], "900 K": [728, 530, 336, 174]}}, "conductivity_over_relaxation_time_1e18_per_ohm_m_s": {"300 K": [0.033, 0.33, 3.2, 27], "600 K": [0.03, 0.3, 3.0, 26], "900 K": [0.027, 0.27, 2.7, 24]}, "conductivity_over_relaxation_time_by_axis_1e18_per_ohm_m_s": {"best conducting": {"300 K": [0.057, 0.57, 5.6, 45], "600 K": [0.052, 0.52, 5.1, 42], "900 K": [0.045, 0.45, 4.4, 38]}, "second": {"300 K": [0.031, 0.31, 3.1, 27], "600 K": [0.03, 0.3, 3.0, 27], "900 K": [0.028, 0.28, 2.8, 27]}, "third": {"300 K": [0.01, 0.1, 0.99, 7.7], "600 K": [0.0091, 0.091, 0.89, 7.6], "900 K": [0.0082, 0.082, 0.81, 7.4]}}, "fermi_level_below_the_valence_band_top_eV": {"300 K": [-0.1, -0.04, 0.03, 0.2], "600 K": [-0.26, -0.14, -0.01, 0.18], "900 K": [-0.45, -0.27, -0.09, 0.14]}, "conductivity_mass_in_electron_masses": {"300 K": [0.86, 0.86, 0.87, 1.1], "600 K": [0.93, 0.93, 0.95, 1.1], "900 K": [1.0, 1.0, 1.1, 1.2]}, "seebeck_mass_in_electron_masses": {"300 K": [1.6, 1.6, 1.6, 1.9], "600 K": [1.7, 1.7, 1.8, 2.2], "900 K": [2.0, 2.0, 2.0, 2.3]}, "highest_power_factor_over_relaxation_time_1e10_W_per_m_K2_s": {"300 K": 10, "600 K": 35, "900 K": 64}, "doping_at_that_power_factor_per_cm3": {"300 K": 2e+20, "600 K": 1e+21, "900 K": 1e+21}, "seebeck_coefficient_at_that_power_factor_microvolt_per_K": {"300 K": 130, "600 K": 117, "900 K": 164}, "gap_of_these_bands_eV": 4.64}, "structure": {"cell": {"a": 4.729, "b": 7.105, "c": 4.883, "beta": 96.7}, "sites": [["Bi", "2e", 0.1627, 0.25, 0.1398], ["P", "2e", 0.6933, 0.25, 0.6259], ["O", "2e", 0.3675, 0.25, 0.605], ["O", "2e", 0.7639, 0.25, 0.324], ["O", "4f", 0.1741, 0.5801, 0.2094]], "relaxed_in": "r²SCAN", "starting_structure": "a calculated one from the Materials Project"}, "ground_state": {"method": "r²SCAN", "program": "dft", "energy_above_hull_meV_per_atom": 0, "magnetic_order": "none"}, "notes_on_the_results": {"notes": ["The bands are r²SCAN's, corrected by a fit to HSE06's own levels at 56 k-points. Near the edges the fit misses a point that is left out of it by about 5 meV, on average.", "The bands have a gap of 4.64 eV, against a gap of 3.89 eV in r²SCAN with spin–orbit coupling.", "Within 0.3 eV of their top, the valence bands have maxima at the zone-boundary point k = (0, 0.5, 0.5) (one valley, shared by 2 bands). Here k is in the reciprocal axes of the conventional cell. Valleys with a barrier of under 15 meV between them count as one.", "The highest power factor is sought among the dopings of 10¹⁷ to 10²¹ per cm³ that give the coefficient the carriers' own sign, and leave the Fermi level within 0.5 eV of the gap. At 600 and 900 K it is still rising at one of those limits.", "The remaining notes are on the crystal's structure and ground state.", "The crystal's relaxation moved far from the starting structure.", "Without spin–orbit coupling, a wide gap in r²SCAN of an oxide of Bi is typically within about 10% of the measured edge of absorption."]}, "run_times": {"this_property": ["r²SCAN+SOC single point with band energies, 7 runs (12 atoms, 60 k-points): from 8 s (bands at 11 k-points) to 26 s (bands at 139 k-points) on 16 vCPUs (AMD EPYC), summing to 2.1 min.", "Gaussian-process model of a hybrid's correction to the bands, 3 runs: 2 s each on 4 vCPUs (AMD EPYC), summing to 6 s.", "HSE06+SOC single point with band energies, 2 runs (12 atoms, 24 k-points, light settings): 57 s (bands at 20 k-points) and 67 s (bands at 25 k-points) on 16 vCPUs (AMD EPYC).", "BoltzTraP2, band interpolation and Boltzmann transport (12 atoms, 8 bands, 544 irreducible k-points): 7 s on 4 vCPUs (AMD EPYC).", "BoltzTraP2, band interpolation and search for valleys (12 atoms, 8 bands, 544 irreducible k-points): 4 s on 4 vCPUs (AMD EPYC).", "Together these used 68 vCPU-minutes."]}}